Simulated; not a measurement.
{"formula": "K3AlF6", "space_group": "I4/m", "property": "relaxed structure and ground state", "method": {"name": "rVV10", "program": "VASP 6.6.1", "in_general": "The crystal is relaxed with density functional theory in VASP, a plane-wave PAW code, using rVV10, a nonlocal van der Waals functional, with spin. DFT starts from a learned potential's guess (PET-MAD or PET-OMat) where that lies near the starting structure, and from the starting structure too where the guess goes far. A few collinear magnetic orders are tried wherever a moment survives, and the relaxation keeps the starting symmetry unless such an order lowers it. All this is at 0 K, for perfectly ordered crystals, without zero-point energy, spin–orbit coupling or a Hubbard U. VASP gives the energies, forces and stresses, and our own optimiser moves the atoms and the cell, with the stress corrected for the finite cutoff.", "caveats": ["This is β-K₃AlF₆, which is stable only when hot. The form at room temperature is a far larger superstructure, with other rotations of the AlF₆ octahedra."]}, "values": {"volume_Å3_per_atom": 15.25, "density_g_per_cm3": 2.81, "formation_energy_eV_per_atom": -3.328, "band_gap_eV": 6.37, "least_direct_gap_eV": 6.37, "magnetic_order": "none"}, "structure": {"cell": {"a": 13.305, "c": 8.618}, "sites": [["K", "2a", 0, 0, 0], ["K", "4d", 0, 0.5, 0.25], ["K", "8h", 0.237, 0.41, 0], ["K", "16i", 0.1045, 0.2175, 0.2292], ["Al", "2b", 0, 0, 0.5], ["Al", "8h", 0.0919, 0.696, 0], ["F", "4e", 0, 0, 0.2892], ["F", "8h", 0.037, 0.3567, 0], ["F", "8h", 0.0357, 0.8203, 0], ["F", "8h", 0.1444, 0.5712, 0], ["F", "8h", 0.2189, 0.7534, 0], ["F", "8h", 0.3752, 0.5631, 0], ["F", "16i", 0.0937, 0.6978, 0.2143]], "relaxed_in": "rVV10", "starting_structure": "a calculated one from the Materials Project", "before_relaxation": {"space_group": "I4/m", "cell": {"a": 13.239, "c": 8.56}, "sites": [["K", "2a", 0, 0, 0], ["K", "4d", 0, 0.5, 0.25], ["K", "8h", 0.2368, 0.412, 0], ["K", "16i", 0.1064, 0.2148, 0.226], ["Al", "2b", 0, 0, 0.5], ["Al", "8h", 0.0927, 0.6957, 0], ["F", "4e", 0, 0, 0.2902], ["F", "8h", 0.0385, 0.3467, 0], ["F", "8h", 0.0479, 0.8236, 0], ["F", "8h", 0.1353, 0.5682, 0], ["F", "8h", 0.2222, 0.7432, 0], ["F", "8h", 0.3762, 0.5618, 0], ["F", "16i", 0.0942, 0.6976, 0.2126]]}}, "notes_on_the_results": {"notes": ["Relaxed K₃AlF₆: space group I4/m, 50 atoms in the primitive cell, 15.25 Å³ per atom, 2.81 g/cm³", "Neighbours: K1 has 6 F (4 at 2.44 and 2 at 2.49 Å) [KF₆ octahedron]. K2 has 12 F (4 at 2.92, 4 at 2.93 and 4 at 3.04 Å) [KF₁₂ cuboctahedron]. K3 has 7 F at 2.47 to 2.75 Å [distorted KF₇ pentagonal bipyramid]. K4 has 11 F at 2.70 to 3.28 Å. Al1 and Al2 have 6 F at 1.80 to 1.86 Å [AlF₆ octahedron]. F1 and F4 have 1 Al at 1.80 to 1.82 Å and 5 K (1 at 2.47 to 2.49 and 4 at 3.00 to 3.25 Å). F2 has 1 Al at 1.85 Å and 5 K (1 at 2.75, 2 at 2.85 and 2 at 2.92 Å). F3 has 1 Al at 1.82 Å and 5 K (1 at 2.44, 2 at 2.76 and 2 at 3.28 Å). F5 has 1 Al at 1.85 Å and 5 K (1 at 2.55, 2 at 2.73 and 2 at 3.18 Å). F6 has 1 Al at 1.86 Å and 4 K (3 at 2.70 and 1 at 2.74 Å). F7 has 1 Al at 1.85 Å and 5 K (1 at 2.52 and 4 at 2.84 to 3.11 Å). The shortest K–Al distance is 3.47 Å and K–K 3.54 Å.", "Formation energy: −3.328 eV per atom, from bcc K (space group Im-3m), fcc Al (space group Fm-3m) and F₂ molecules.", "Magnetism: no moments survive from a start with parallel spins.", "Band gap (rVV10): 6.37 eV, direct, at Γ. The valence bands are as high at the zone-boundary point k = (1, 0, 0), to within 0.01 eV. Here k is in the reciprocal axes of the conventional cell."]}, "run_times": {"this_calculation": ["The learned potential PET-MAD, first guess at the structure, which DFT may not use (50 atoms): 13 s on 4 vCPUs (Intel Xeon).", "VASP, rVV10 single point, 2 runs (50 atoms): 4.1 min (3×3×3 k-mesh, spin-polarised, light settings) and 4.9 min (32 k-points) on 32 vCPUs (AMD EPYC).", "The learned potential PET-OMat, finite-difference Hessian to precondition DFT's relaxation (50 atoms): 12 s on 4 vCPUs (Intel Xeon).", "VASP, rVV10 relaxation (50 atoms, 3×3×3 k-mesh, 10 steps): 31 min on 32 vCPUs (AMD EPYC).", "VASP, rVV10 single point with band energies (50 atoms, 3×3×3 k-mesh, bands at 42 k-points): 17 min on 32 vCPUs (AMD EPYC).", "Together these used 30 vCPU-hours."]}}